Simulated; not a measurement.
{"material": "amorphous Si₃N₄ on InGaAs₂", "family": "amorphous insulators on silicon, germanium and other cubic channels", "design": {"channel": "InGaAs2", "host": "Si", "guest": "Si", "share": 0.4, "nitrogen": 1}, "what": "one periodic stack of amorphous Si₃N₄ and InGaAs₂(001), with two interfaces", "formula": "Ga24In24As40N116Si81", "method": "A stack is periodic, with two abrupt interfaces on InGaAs₂(001), and has no native oxide, interlayer, hydrogen or fixed charge. Both of the channel's faces end in Ga and In. The insulator has just enough extra anions to take the electrons of the faces' cut bonds. The channel is an unstrained, ordered cell of eight atoms, and not a random alloy. The insulator was melted and quenched between the faces by the learned potential PET-MAD, with every mass set to 25 u, under restraints that keep the channel whole, its back bonds free of anions, the anions apart and the film unpolarised. Then r²SCAN relaxed it for up to about eight steps at one k-point, with the channel's inner planes held, and lined up the two sides by the potentials at their atoms. The insulator's edges are medians over 4 cells of the glass alone, which PET-MAD quenched and r²SCAN relaxed. They are from PBE0 with 1/ε∞ of exact exchange, in one snapshot of PET-MAD's zero-point and 300 K vibrations. The channel's edges are HSE06's at r²SCAN's lattice, with the valence edge raised as spin–orbit coupling raises r²SCAN's. The code is our DFT code, but for the channel's lattice and spin–orbit shift and the glass's ε∞, which are VASP's.", "check_against_measurements": {"summary": "This method failed its check, against internal photoemission from one group on 12 channels and photoemission from seven groups on silicon. Between channels, a change in the insulator's conduction edge over the channel's valence edge was 0.68 eV off (root mean square), where 0.5 was allowed and predicting no change gives 0.70. A change of insulator was 0.69 eV off for electrons, against 0.64, and 0.87 for holes, against 0.92. Without silica, both were about twice as far off as predicting no change. Against internal photoemission, the conduction edges of insulators other than silica lay 0.5 eV too low on silicon, on average, and 0.5 eV too high on germanium. Barriers for holes were 0.7 eV too high on average, and Al₂O₃'s and HfO₂'s on silicon 0.9 to 2.3 eV too high. Nine of the alloy channels weren't compared, SiGe among them. The channel's gap, which the barrier for electrons subtracts, is unchecked, as are the density, the permittivity and the bonds.", "properties": {}}, "caveats": ["The potential feels no long-range field, and it sets where the ions near the interface end up, and so the interface's dipole. Melting eight pairs again in r²SCAN moved their mean barriers by up to 0.7 eV, and the standard errors leave that out.", "A stack has a gap if r²SCAN gives it over 0.3 eV at its one k-point. The others are averaged in, and the mean is unsound if they are the majority.", "By our own rule, a cell is partly crystallised if its cations' strongest Bragg peak is over half a perfect crystal's. Glassy ones have 0.15 to 0.4 of it, and some lie between.", "The hybrid's gaps of these glasses can miss those of real films by about 2 eV either way. Silica's is 9.9 eV against a measured 8.9 (Afanas'ev and Stesmans, 2000)."], "this_stack": {"electron_barrier_ev": null, "hole_barrier_ev": null, "r2scan_gap_at_one_k_point_ev": 0.021}, "mean_of_all_stacks": {"electron_barrier_ev": null, "hole_barrier_ev": null, "percent_with_a_gap": 40.0}, "partly_crystallised": false, "strongest_bragg_peak_of_the_cations": 0.153, "mean_atom_of_the_channel_faces": {"bonds_to_insulator_anions": 1.875, "bonds_to_insulator_cations": 0.375, "bonds_along_the_face": 0.125, "share_with_under_four_bonds": 0.125}, "largest_force_left_ev_angstrom": 0.06, "quench_ps": 13.8, "structure_from_learned_potential": {"lattice_angstrom": [[11.782, 0.0, 0.0], [0.0, 11.782, 0.0], [0.0, 0.0, 33.308]], "sites_fractional": [["Ga", 0.9784, 0.9651, 0.4294], ["In", 0.2354, 0.2176, 0.4317], ["Ga", 0.945, 0.4895, 0.4409], ["In", 0.2433, 0.7446, 0.4593], ["Ga", 0.4855, 0.0294, 0.4495], ["In", 0.8529, 0.293, 0.4595], ["Ga", 0.5404, 0.5176, 0.4417], ["In", 0.7554, 0.749, 0.4407], ["As", 0.0999, 0.3715, 0.4001], ["As", 0.3851, 0.1109, 0.3907], ["As", 0.1167, 0.8465, 0.3976], ["As", 0.385, 0.6323, 0.4038], ["As", 0.6188, 0.3548, 0.4018], ["As", 0.8473, 0.1022, 0.4029], ["As", 0.6027, 0.8695, 0.4007], ["As", 0.8719, 0.6197, 0.3913], ["Ga", 0.9948, 0.2526, 0.3536], ["In", 0.24, 0.9846, 0.3526], ["Ga", 0.9956, 0.7403, 0.3511], ["In", 0.2503, 0.5013, 0.3582], ["Ga", 0.5007, 0.2529, 0.3533], ["In", 0.7275, 0.9794, 0.3518], ["Ga", 0.4978, 0.7454, 0.3554], ["In", 0.7346, 0.4861, 0.3531], ["As", 0.1151, 0.125, 0.3095], ["As", 0.385, 0.375, 0.3095], ["As", 0.1151, 0.625, 0.3095], ["As", 0.385, 0.875, 0.3095], ["As", 0.6151, 0.125, 0.3095], ["As", 0.885, 0.375, 0.3095], ["As", 0.6151, 0.625, 0.3095], ["As", 0.885, 0.875, 0.3095], ["Ga", 0.0, 0.0, 0.2653], ["In", 0.25, 0.25, 0.2653], ["Ga", 0.0, 0.5, 0.2653], ["In", 0.25, 0.75, 0.2653], ["Ga", 0.5, 0.0, 0.2653], ["In", 0.75, 0.25, 0.2653], ["Ga", 0.5, 0.5, 0.2653], ["In", 0.75, 0.75, 0.2653], ["As", 0.1151, 0.375, 0.2211], ["As", 0.385, 0.125, 0.2211], ["As", 0.1151, 0.875, 0.2211], ["As", 0.385, 0.625, 0.2211], ["As", 0.6151, 0.375, 0.2211], ["As", 0.885, 0.125, 0.2211], ["As", 0.6151, 0.875, 0.2211], ["As", 0.885, 0.625, 0.2211], ["Ga", 0.0, 0.25, 0.1769], ["In", 0.25, 0.0, 0.1769], ["Ga", 0.0, 0.75, 0.1769], ["In", 0.25, 0.5, 0.1769], ["Ga", 0.5, 0.25, 0.1769], ["In", 0.75, 0.0, 0.1769], ["Ga", 0.5, 0.75, 0.1769], ["In", 0.75, 0.5, 0.1769], ["As", 0.1151, 0.125, 0.1326], ["As", 0.385, 0.375, 0.1326], ["As", 0.1151, 0.625, 0.1326], ["As", 0.385, 0.875, 0.1326], ["As", 0.6151, 0.125, 0.1326], ["As", 0.885, 0.375, 0.1326], ["As", 0.6151, 0.625, 0.1326], ["As", 0.885, 0.875, 0.1326], ["Ga", 0.9919, 0.0011, 0.0874], ["In", 0.2491, 0.2542, 0.0876], ["Ga", 0.004, 0.4998, 0.0854], ["In", 0.2496, 0.751, 0.089], ["Ga", 0.5006, 0.0071, 0.0862], ["In", 0.7523, 0.2439, 0.088], ["Ga", 0.4941, 0.5131, 0.0882], ["In", 0.7538, 0.747, 0.0854], ["As", 0.1197, 0.3748, 0.0417], ["As", 0.3857, 0.143, 0.038], ["As", 0.1167, 0.8818, 0.0466], ["As", 0.3695, 0.6242, 0.0435], ["As", 0.6248, 0.3878, 0.0487], ["As", 0.8697, 0.1127, 0.0401], ["As", 0.6068, 0.8719, 0.0442], ["As", 0.891, 0.6229, 0.0383], ["Ga", 0.9968, 0.2404, 0.0003], ["In", 0.2174, 0.0333, 0.0014], ["Ga", 0.0443, 0.7323, 0.0001], ["In", 0.2434, 0.4952, 0.9877], ["Ga", 0.4717, 0.3241, 0.0064], ["In", 0.7235, 0.9866, 0.9917], ["Ga", 0.4726, 0.7643, 0.9997], ["In", 0.7732, 0.4658, 0.9953], ["Si", 0.2726, 0.7585, 0.6112], ["Si", 0.1035, 0.2315, 0.5098], ["Si", 0.8974, 0.4171, 0.7555], ["N", 0.2221, 0.0183, 0.8298], ["N", 0.9244, 0.6326, 0.5907], ["Si", 0.1557, 0.5021, 0.8873], ["Si", 0.4969, 0.9518, 0.9305], ["Si", 0.5157, 0.1427, 0.7465], ["N", 0.3186, 0.9009, 0.6148], ["N", 0.9791, 0.4053, 0.5635], ["Si", 0.1506, 0.7158, 0.9285], ["N", 0.095, 0.1432, 0.9725], ["N", 0.495, 0.9547, 0.5656], ["N", 0.2504, 0.0469, 0.7582], ["N", 0.9658, 0.2, 0.4968], ["N", 0.6241, 0.4207, 0.7891], ["Si", 0.9887, 0.0148, 0.6452], ["N", 0.3302, 0.6834, 0.57], ["Si", 0.9217, 0.894, 0.9148], ["N", 0.2766, 0.7614, 0.9047], ["N", 0.0267, 0.0831, 0.6903], ["Si", 0.4867, 0.2956, 0.4692], ["N", 0.3799, 0.9881, 0.8984], ["N", 0.1972, 0.162, 0.8945], ["N", 0.7118, 0.9187, 0.5971], ["Si", 0.4752, 0.432, 0.5358], ["Si", 0.701, 0.0517, 0.9119], ["N", 0.5252, 0.9116, 0.6518], ["N", 0.7577, 0.6863, 0.5324], ["N", 0.5985, 0.8439, 0.8134], ["Si", 0.305, 0.8909, 0.928], ["Si", 0.046, 0.478, 0.5263], ["N", 0.8224, 0.0594, 0.7339], ["N", 0.0868, 0.6279, 0.8928], ["N", 0.3475, 0.3329, 0.4616], ["Si", 0.635, 0.877, 0.8618], ["Si", 0.3865, 0.8721, 0.6583], ["Si", 0.3066, 0.0543, 0.7128], ["Si", 0.0331, 0.572, 0.7121], ["N", 0.7511, 0.6618, 0.6283], ["N", 0.2873, 0.5375, 0.875], ["N", 0.2598, 0.483, 0.7861], ["N", 0.9511, 0.875, 0.6422], ["Si", 0.9341, 0.3566, 0.6709], ["N", 0.6029, 0.4403, 0.7162], ["N", 0.1918, 0.1319, 0.4859], ["Si", 0.7854, 0.6304, 0.5778], ["Si", 0.8878, 0.686, 0.5033], ["Si", 0.7394, 0.0586, 0.5818], ["N", 0.4846, 0.3013, 0.655], ["N", 0.3483, 0.6851, 0.7379], ["Si", 0.6069, 0.4697, 0.5889], ["N", 0.4376, 0.3943, 0.8338], ["N", 0.7736, 0.7779, 0.7516], ["Si", 0.5712, 0.8838, 0.6033], ["Si", 0.6246, 0.6577, 0.5114], ["N", 0.1266, 0.7458, 0.6107], ["N", 0.9362, 0.9526, 0.4817], ["N", 0.5382, 0.4129, 0.4908], ["N", 0.6354, 0.2124, 0.732], ["N", 0.1109, 0.2159, 0.5621], ["Si", 0.397, 0.1843, 0.6639], ["N", 0.3215, 0.9126, 0.7011], ["Si", 0.5853, 0.7018, 0.9202], ["Si", 0.0477, 0.7671, 0.6556], ["Si", 0.7735, 0.7426, 0.8628], ["N", 0.7433, 0.4839, 0.5735], ["N", 0.0323, 0.1308, 0.7775], ["Si", 0.7491, 0.2614, 0.8621], ["N", 0.3875, 0.9574, 0.4878], ["N", 0.5644, 0.5154, 0.6353], ["N", 0.0182, 0.007, 0.5467], ["N", 0.7821, 0.6824, 0.8163], ["Si", 0.2817, 0.5341, 0.7353], ["Si", 0.1523, 0.3827, 0.8034], ["Si", 0.8553, 0.666, 0.7708], ["N", 0.5561, 0.8355, 0.903], ["N", 0.9546, 0.9051, 0.7407], ["N", 0.962, 0.4407, 0.7108], ["Si", 0.12, 0.1666, 0.6616], ["N", 0.8757, 0.2075, 0.8394], ["N", 0.4187, 0.1358, 0.6137], ["N", 0.7109, 0.4077, 0.8669], ["N", 0.2595, 0.0341, 0.5547], ["Si", 0.0469, 0.685, 0.5717], ["N", 0.6638, 0.1648, 0.6099], ["N", 0.1679, 0.6558, 0.974], ["N", 0.1406, 0.3896, 0.8546], ["N", 0.4097, 0.8819, 0.9648], ["N", 0.5949, 0.0479, 0.9468], ["Si", 0.0366, 0.892, 0.5139], ["Si", 0.1125, 0.0719, 0.9283], ["N", 0.3972, 0.6499, 0.828], ["N", 0.0064, 0.7806, 0.9425], ["N", 0.6572, 0.4682, 0.9449], ["Si", 0.5228, 0.5298, 0.9522], ["N", 0.4803, 0.6046, 0.9069], ["N", 0.5879, 0.9059, 0.7355], ["N", 0.9903, 0.2716, 0.9047], ["N", 0.5616, 0.7038, 0.6854], ["Si", 0.2658, 0.5813, 0.5399], ["N", 0.5201, 0.7604, 0.5206], ["Si", 0.2549, 0.0045, 0.5033], ["N", 0.1244, 0.7905, 0.698], ["Si", 0.3707, 0.0136, 0.5868], ["Si", 0.5093, 0.4352, 0.6765], ["Si", 0.9538, 0.6615, 0.9082], ["N", 0.0109, 0.3754, 0.7885], ["N", 0.8672, 0.2607, 0.596], ["N", 0.2666, 0.5811, 0.4874], ["N", 0.3457, 0.7279, 0.6559], ["N", 0.9024, 0.7769, 0.8809], ["Si", 0.7389, 0.508, 0.9049], ["N", 0.8002, 0.5354, 0.7563], ["Si", 0.2718, 0.4291, 0.4906], ["N", 0.8902, 0.5224, 0.9143], ["N", 0.776, 0.174, 0.9037], ["N", 0.5487, 0.1695, 0.4761], ["Si", 0.2501, 0.801, 0.7236], ["N", 0.3957, 0.5107, 0.6969], ["Si", 0.578, 0.3352, 0.7518], ["N", 0.9755, 0.6487, 0.6715], ["Si", 0.5263, 0.9238, 0.7792], ["Si", 0.1758, 0.1223, 0.793], ["N", 0.4537, 0.2667, 0.7656], ["N", 0.1841, 0.9526, 0.9423], ["N", 0.8247, 0.252, 0.6792], ["N", 0.792, 0.9444, 0.9308], ["N", 0.3328, 0.4467, 0.5391], ["N", 0.1678, 0.544, 0.7091], ["N", 0.9109, 0.3601, 0.9764], ["Si", 0.3048, 0.0824, 0.8688], ["Si", 0.5487, 0.1157, 0.837], ["N", 0.7051, 0.6495, 0.8952], ["N", 0.9881, 0.0292, 0.9011], ["Si", 0.9159, 0.0715, 0.5133], ["Si", 0.4338, 0.7131, 0.7844], ["Si", 0.9714, 0.0503, 0.7377], ["Si", 0.7759, 0.1959, 0.7259], ["Si", 0.9157, 0.1564, 0.8884], ["N", 0.4214, 0.4377, 0.9715], ["N", 0.8433, 0.2822, 0.7597], ["N", 0.8753, 0.4517, 0.6381], ["N", 0.9909, 0.7619, 0.5306], ["N", 0.4086, 0.1618, 0.8448], ["Si", 0.1267, 0.0741, 0.5723], ["N", 0.5435, 0.5628, 0.5504], ["Si", 0.3485, 0.5101, 0.829], ["Si", 0.6035, 0.8515, 0.6912], ["Si", 0.6491, 0.5279, 0.7566], ["N", 0.5331, 0.0622, 0.7886], ["Si", 0.3794, 0.2713, 0.8108], ["Si", 0.0512, 0.8, 0.7445], ["N", 0.6422, 0.6198, 0.464], ["Si", 0.6743, 0.7472, 0.7877], ["N", 0.954, 0.5527, 0.4941], ["N", 0.1274, 0.5764, 0.5527], ["N", 0.7713, 0.0833, 0.5317], ["Si", 0.9422, 0.2411, 0.7955], ["Si", 0.131, 0.2929, 0.8944], ["N", 0.1782, 0.8291, 0.7686], ["N", 0.1722, 0.8833, 0.4955], ["Si", 0.8066, 0.9099, 0.6375], ["N", 0.6302, 0.0226, 0.8654], ["Si", 0.0175, 0.2866, 0.5918], ["Si", 0.7948, 0.1939, 0.6338], ["Si", 0.5054, 0.9082, 0.5151], ["N", 0.5697, 0.6662, 0.9705], ["N", 0.1326, 0.3785, 0.4996], ["Si", 0.4211, 0.6531, 0.6916], ["Si", 0.8542, 0.405, 0.5896], ["N", 0.5531, 0.7382, 0.6017], ["Si", 0.474, 0.6913, 0.5632], ["N", 0.1048, 0.0672, 0.6223], ["N", 0.992, 0.6666, 0.7535], ["Si", 0.589, 0.3808, 0.8361], ["N", 0.4414, 0.1047, 0.7048], ["Si", 0.6766, 0.0879, 0.4873], ["Si", 0.3647, 0.6571, 0.8824], ["Si", 0.8828, 0.595, 0.6395], ["N", 0.2558, 0.1603, 0.6789], ["N", 0.231, 0.2565, 0.7996], ["N", 0.1267, 0.4159, 0.9289], ["N", 0.3957, 0.86, 0.7865], ["N", 0.7711, 0.1326, 0.4505], ["N", 0.8501, 0.0558, 0.6257], ["Si", 0.8047, 0.9069, 0.7298], ["N", 0.6117, 0.9597, 0.485], ["N", 0.6236, 0.2379, 0.8374], ["Si", 0.6101, 0.6545, 0.6406], ["N", 0.0518, 0.2898, 0.6443], ["Si", 0.9719, 0.3971, 0.9333], ["Si", 0.5307, 0.236, 0.609], ["N", 0.7451, 0.8806, 0.6812], ["N", 0.5732, 0.6529, 0.7701], ["Si", 0.2655, 0.9286, 0.7911], ["N", 0.5371, 0.3489, 0.5741]]}, "structure_after_r2scan": {"lattice_angstrom": [[11.782, 0.0, 0.0], [0.0, 11.782, 0.0], [0.0, 0.0, 33.308]], "sites_fractional": [["Ga", 0.9859, 0.972, 0.4312], ["In", 0.2473, 0.2208, 0.434], ["Ga", 0.9539, 0.4867, 0.4446], ["In", 0.2497, 0.7458, 0.4621], ["Ga", 0.4916, 0.0447, 0.4552], ["In", 0.863, 0.2969, 0.4651], ["Ga", 0.5452, 0.528, 0.4442], ["In", 0.7726, 0.7454, 0.4423], ["As", 0.1082, 0.3707, 0.4003], ["As", 0.3959, 0.1062, 0.3928], ["As", 0.1205, 0.8464, 0.4], ["As", 0.3888, 0.6371, 0.4049], ["As", 0.614, 0.3581, 0.4023], ["As", 0.856, 0.1083, 0.4039], ["As", 0.6214, 0.8562, 0.399], ["As", 0.8865, 0.6138, 0.3913], ["Ga", 0.9968, 0.2531, 0.355], ["In", 0.2416, 0.986, 0.3543], ["Ga", 0.0005, 0.7471, 0.3515], ["In", 0.2542, 0.5031, 0.3589], ["Ga", 0.5009, 0.2519, 0.3535], ["In", 0.7345, 0.9864, 0.3529], ["Ga", 0.4964, 0.7456, 0.3548], ["In", 0.7373, 0.4889, 0.3544], ["As", 0.1151, 0.125, 0.3095], ["As", 0.385, 0.375, 0.3095], ["As", 0.1151, 0.625, 0.3095], ["As", 0.385, 0.875, 0.3095], ["As", 0.6151, 0.125, 0.3095], ["As", 0.885, 0.375, 0.3095], ["As", 0.6151, 0.625, 0.3095], ["As", 0.885, 0.875, 0.3095], ["Ga", 0.0, 0.0, 0.2653], ["In", 0.25, 0.25, 0.2653], ["Ga", 0.0, 0.5, 0.2653], ["In", 0.25, 0.75, 0.2653], ["Ga", 0.5, 0.0, 0.2653], ["In", 0.75, 0.25, 0.2653], ["Ga", 0.5, 0.5, 0.2653], ["In", 0.75, 0.75, 0.2653], ["As", 0.1151, 0.375, 0.2211], ["As", 0.385, 0.125, 0.2211], ["As", 0.1151, 0.875, 0.2211], ["As", 0.385, 0.625, 0.2211], ["As", 0.6151, 0.375, 0.2211], ["As", 0.885, 0.125, 0.2211], ["As", 0.6151, 0.875, 0.2211], ["As", 0.885, 0.625, 0.2211], ["Ga", 0.0, 0.25, 0.1769], ["In", 0.25, 0.0, 0.1769], ["Ga", 0.0, 0.75, 0.1769], ["In", 0.25, 0.5, 0.1769], ["Ga", 0.5, 0.25, 0.1769], ["In", 0.75, 0.0, 0.1769], ["Ga", 0.5, 0.75, 0.1769], ["In", 0.75, 0.5, 0.1769], ["As", 0.1151, 0.125, 0.1326], ["As", 0.385, 0.375, 0.1326], ["As", 0.1151, 0.625, 0.1326], ["As", 0.385, 0.875, 0.1326], ["As", 0.6151, 0.125, 0.1326], ["As", 0.885, 0.375, 0.1326], ["As", 0.6151, 0.625, 0.1326], ["As", 0.885, 0.875, 0.1326], ["Ga", 0.9916, 0.0033, 0.0884], ["In", 0.2517, 0.252, 0.0875], ["Ga", 0.0033, 0.5011, 0.0859], ["In", 0.2486, 0.7512, 0.0896], ["Ga", 0.4998, 0.0081, 0.0866], ["In", 0.7529, 0.2438, 0.0886], ["Ga", 0.4953, 0.5102, 0.0889], ["In", 0.755, 0.7456, 0.0861], ["As", 0.1251, 0.3803, 0.0429], ["As", 0.3912, 0.1435, 0.0378], ["As", 0.1165, 0.8835, 0.0483], ["As", 0.3749, 0.6278, 0.0445], ["As", 0.6279, 0.3892, 0.0494], ["As", 0.8735, 0.1153, 0.041], ["As", 0.6108, 0.8741, 0.0461], ["As", 0.8935, 0.6261, 0.0389], ["Ga", 0.0013, 0.2432, 0.0017], ["In", 0.2201, 0.0332, 0.0043], ["Ga", 0.0481, 0.7359, 0.002], ["In", 0.2444, 0.4961, 0.9867], ["Ga", 0.4765, 0.3248, 0.0065], ["In", 0.7287, 0.9886, 0.9937], ["Ga", 0.4791, 0.77, 0.0013], ["In", 0.7778, 0.4675, 0.9973], ["Si", 0.2865, 0.7627, 0.6133], ["Si", 0.1165, 0.2351, 0.5123], ["Si", 0.9088, 0.4217, 0.7577], ["N", 0.2321, 0.0235, 0.832], ["N", 0.9384, 0.6373, 0.5929], ["Si", 0.1636, 0.5061, 0.889], ["Si", 0.5046, 0.958, 0.9325], ["Si", 0.5267, 0.1483, 0.7487], ["N", 0.3326, 0.9047, 0.6171], ["N", 0.9939, 0.4096, 0.5657], ["Si", 0.1582, 0.7211, 0.931], ["N", 0.0983, 0.142, 0.9755], ["N", 0.5093, 0.9582, 0.5676], ["N", 0.261, 0.0512, 0.7603], ["N", 0.9781, 0.2028, 0.5004], ["N", 0.634, 0.426, 0.7916], ["Si", 0.0017, 0.0197, 0.6475], ["N", 0.3443, 0.6859, 0.5726], ["Si", 0.9284, 0.8981, 0.9171], ["N", 0.284, 0.7658, 0.9074], ["N", 0.0405, 0.0886, 0.6926], ["Si", 0.5024, 0.304, 0.4688], ["N", 0.3872, 0.9947, 0.9013], ["N", 0.2056, 0.1662, 0.8975], ["N", 0.7247, 0.9228, 0.5997], ["Si", 0.4889, 0.4357, 0.5373], ["Si", 0.7087, 0.0574, 0.9144], ["N", 0.5387, 0.9149, 0.6543], ["N", 0.7715, 0.6898, 0.534], ["N", 0.6105, 0.8512, 0.8157], ["Si", 0.3124, 0.8963, 0.93], ["Si", 0.0608, 0.4817, 0.5283], ["N", 0.8359, 0.0638, 0.7365], ["N", 0.0939, 0.6309, 0.8963], ["N", 0.3603, 0.3361, 0.4632], ["Si", 0.6435, 0.8833, 0.8638], ["Si", 0.3997, 0.8765, 0.6607], ["Si", 0.3182, 0.058, 0.7148], ["Si", 0.0446, 0.5769, 0.7141], ["N", 0.7646, 0.6666, 0.6302], ["N", 0.294, 0.5433, 0.8765], ["N", 0.2711, 0.4872, 0.7884], ["N", 0.9633, 0.88, 0.6453], ["Si", 0.9469, 0.3611, 0.6727], ["N", 0.6145, 0.4451, 0.7186], ["N", 0.2056, 0.1364, 0.4885], ["Si", 0.7994, 0.6349, 0.5796], ["Si", 0.9029, 0.6889, 0.5051], ["Si", 0.7498, 0.0617, 0.5836], ["N", 0.4979, 0.3047, 0.6572], ["N", 0.3616, 0.689, 0.7401], ["Si", 0.6211, 0.473, 0.5905], ["N", 0.4474, 0.3989, 0.8369], ["N", 0.7891, 0.7859, 0.7535], ["Si", 0.584, 0.8869, 0.6056], ["Si", 0.6379, 0.6616, 0.5134], ["N", 0.1399, 0.7495, 0.613], ["N", 0.9478, 0.9567, 0.484], ["N", 0.55, 0.4205, 0.4919], ["N", 0.6476, 0.2168, 0.7352], ["N", 0.1246, 0.2194, 0.5647], ["Si", 0.4105, 0.1875, 0.6659], ["N", 0.3347, 0.9163, 0.7037], ["Si", 0.5924, 0.7074, 0.9218], ["Si", 0.0604, 0.7713, 0.6574], ["Si", 0.7803, 0.7458, 0.8642], ["N", 0.7576, 0.4883, 0.5754], ["N", 0.0436, 0.1366, 0.7799], ["Si", 0.7586, 0.2656, 0.864], ["N", 0.3989, 0.9625, 0.4914], ["N", 0.579, 0.5179, 0.6372], ["N", 0.0307, 0.0097, 0.5491], ["N", 0.7914, 0.6915, 0.8175], ["Si", 0.2952, 0.5382, 0.7369], ["Si", 0.1633, 0.3874, 0.8054], ["Si", 0.8665, 0.6713, 0.7726], ["N", 0.566, 0.8417, 0.9056], ["N", 0.9706, 0.911, 0.7434], ["N", 0.9734, 0.4456, 0.7132], ["Si", 0.1335, 0.1714, 0.6634], ["N", 0.8869, 0.2136, 0.842], ["N", 0.4325, 0.139, 0.6159], ["N", 0.7188, 0.4113, 0.8697], ["N", 0.2715, 0.0373, 0.5573], ["Si", 0.0611, 0.6885, 0.5736], ["N", 0.677, 0.1684, 0.6122], ["N", 0.1751, 0.6615, 0.9772], ["N", 0.1487, 0.3929, 0.857], ["N", 0.4172, 0.8871, 0.9669], ["N", 0.6027, 0.0528, 0.9498], ["Si", 0.0486, 0.8955, 0.5159], ["Si", 0.1198, 0.0753, 0.9301], ["N", 0.4086, 0.6543, 0.8305], ["N", 0.0133, 0.7846, 0.9451], ["N", 0.6623, 0.4734, 0.9472], ["Si", 0.5282, 0.5342, 0.9541], ["N", 0.4845, 0.6124, 0.9101], ["N", 0.5905, 0.8936, 0.739], ["N", 0.9988, 0.2745, 0.9085], ["N", 0.5763, 0.7054, 0.6875], ["Si", 0.2798, 0.5839, 0.5423], ["N", 0.5336, 0.7642, 0.5229], ["Si", 0.2662, 0.0083, 0.506], ["N", 0.1364, 0.7942, 0.7], ["Si", 0.3843, 0.0173, 0.5886], ["Si", 0.5228, 0.4391, 0.6781], ["Si", 0.961, 0.6656, 0.9107], ["N", 0.0217, 0.3808, 0.791], ["N", 0.8818, 0.2665, 0.5988], ["N", 0.2791, 0.5842, 0.4899], ["N", 0.3577, 0.7323, 0.6588], ["N", 0.9071, 0.7803, 0.8841], ["Si", 0.7452, 0.5121, 0.9068], ["N", 0.8113, 0.5398, 0.7594], ["Si", 0.2855, 0.4318, 0.4925], ["N", 0.896, 0.5281, 0.9176], ["N", 0.7845, 0.1788, 0.9059], ["N", 0.5612, 0.1781, 0.4808], ["Si", 0.2626, 0.8039, 0.725], ["N", 0.4091, 0.5144, 0.6994], ["Si", 0.5897, 0.3402, 0.7539], ["N", 0.9874, 0.6537, 0.6738], ["Si", 0.533, 0.9275, 0.7816], ["Si", 0.1872, 0.1273, 0.7949], ["N", 0.4656, 0.2718, 0.7684], ["N", 0.1909, 0.9557, 0.9451], ["N", 0.8367, 0.2569, 0.6814], ["N", 0.7999, 0.95, 0.9338], ["N", 0.3469, 0.4501, 0.5411], ["N", 0.1791, 0.5482, 0.7122], ["N", 0.9176, 0.3656, 0.979], ["Si", 0.3137, 0.088, 0.8706], ["Si", 0.5578, 0.1205, 0.8387], ["N", 0.7105, 0.6535, 0.8967], ["N", 0.9954, 0.033, 0.9035], ["Si", 0.9282, 0.0741, 0.5161], ["Si", 0.4448, 0.7178, 0.7864], ["Si", 0.9856, 0.0567, 0.7397], ["Si", 0.7882, 0.2007, 0.7278], ["Si", 0.924, 0.1607, 0.8905], ["N", 0.4256, 0.4459, 0.9748], ["N", 0.8548, 0.2867, 0.7619], ["N", 0.8886, 0.4567, 0.6403], ["N", 0.0037, 0.7659, 0.5329], ["N", 0.4185, 0.1672, 0.8474], ["Si", 0.1394, 0.0777, 0.5745], ["N", 0.5576, 0.5667, 0.5525], ["Si", 0.3586, 0.5143, 0.8309], ["Si", 0.6158, 0.8535, 0.6935], ["Si", 0.6596, 0.533, 0.7591], ["N", 0.5426, 0.0658, 0.7906], ["Si", 0.3895, 0.2763, 0.813], ["Si", 0.0648, 0.8033, 0.7464], ["N", 0.6531, 0.625, 0.4658], ["Si", 0.6826, 0.7582, 0.7869], ["N", 0.9698, 0.5572, 0.4962], ["N", 0.1415, 0.58, 0.5552], ["N", 0.7822, 0.0866, 0.5335], ["Si", 0.9532, 0.2463, 0.7975], ["Si", 0.1385, 0.2967, 0.8966], ["N", 0.1909, 0.8311, 0.7707], ["N", 0.1844, 0.8867, 0.4981], ["Si", 0.8191, 0.9157, 0.6399], ["N", 0.6375, 0.0282, 0.8683], ["Si", 0.0317, 0.291, 0.594], ["Si", 0.8079, 0.1985, 0.6357], ["Si", 0.5181, 0.9111, 0.5169], ["N", 0.5763, 0.6705, 0.9725], ["N", 0.1462, 0.3814, 0.5018], ["Si", 0.4353, 0.657, 0.6936], ["Si", 0.869, 0.4104, 0.5916], ["N", 0.5662, 0.7413, 0.6041], ["Si", 0.4878, 0.695, 0.5654], ["N", 0.118, 0.0711, 0.6247], ["N", 0.0035, 0.6709, 0.7559], ["Si", 0.5979, 0.3843, 0.8381], ["N", 0.4536, 0.1085, 0.7074], ["Si", 0.6887, 0.0928, 0.4888], ["Si", 0.3706, 0.663, 0.8835], ["Si", 0.8959, 0.5998, 0.6414], ["N", 0.2693, 0.1651, 0.6812], ["N", 0.2417, 0.2612, 0.8025], ["N", 0.1345, 0.4206, 0.9315], ["N", 0.4045, 0.8639, 0.791], ["N", 0.7806, 0.14, 0.4518], ["N", 0.863, 0.0606, 0.6285], ["Si", 0.8246, 0.9122, 0.7308], ["N", 0.6217, 0.9651, 0.4855], ["N", 0.6334, 0.2419, 0.84], ["Si", 0.624, 0.6573, 0.6423], ["N", 0.0648, 0.2945, 0.6467], ["Si", 0.978, 0.402, 0.9354], ["Si", 0.5435, 0.24, 0.6108], ["N", 0.7569, 0.8885, 0.6841], ["N", 0.5839, 0.6572, 0.7728], ["Si", 0.2748, 0.9322, 0.7931], ["N", 0.5505, 0.3525, 0.5759]]}, "definitions": "The barrier for holes is the channel's valence edge less the insulator's, and that for electrons is the insulator's conduction edge less the channel's. By our own rule, the glass's valence edge passes over one filled level for every 20 anions, which in oxides usually puts it 0.2 to 0.7 eV under the highest, and with nitrogen can put it further. Its conduction edge passes over up to as many empty levels that are spread over fewer than ten atoms.", "notes_on_the_results": {"why_null": "Most of this design's stacks have no gap, so charge can cross their interfaces and pin the line-up. The mean barriers are left null, as are those of each stack with no gap."}, "run_times": ["r²SCAN and HSE06 on the channel's crystal in our DFT code (8 atoms): 279 s on 16 vCPUs (AMD EPYC).", "melt, quench and vibrations of the glass with PET-MAD, 6 runs (133 atoms): 1,193 to 2,616 s each on 4 vCPUs (AMD EPYC, Intel Xeon).", "r²SCAN relaxation of the glass in our DFT code, 4 runs (133 atoms): 79 to 290 s each on 16 vCPUs (AMD EPYC, Intel Xeon).", "levels of the glass in our DFT code, once with HSE06 and twice with dielectric-dependent PBE0, 4 runs (133 atoms): 159 to 554 s each on 16 vCPUs (AMD EPYC).", "r²SCAN relaxation of the glass in our DFT code, with no result, 2 runs: 426 to 489 s each on 16 vCPUs (AMD EPYC, Intel Xeon).", "melt and quench of the insulator on the channel with PET-MAD, 10 runs (285 atoms): 1,355 to 1,627 s each on 16 vCPUs (AMD EPYC).", "r²SCAN relaxation of the stack in our DFT code, 10 runs (285 atoms): 301 to 610 s each on 16 vCPUs (AMD EPYC, Intel Xeon)."]}